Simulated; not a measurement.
{"formula": "Cd8Te7Se", "space_group": "F-43m", "property": "self-trapping of a carrier as a small polaron", "of": {"carrier": "hole"}, "method": {"name": "r²SCAN+rVV10 supercell at one k-point, searched from several distortions in PBEsol, with the carrier's self-interaction avoided by taking its energy from an orbital of the distorted, neutral cell and its forces from a run with a twentieth of it", "program": "VASP 6.6.1, with our DFT code for the permittivities", "known_error": "In 34 cases in oxides and halides, of which only three were free holes, it agreed with measurement on whether a carrier traps itself."}, "notes": ["Only a few of the crystal's bonds and sites were distorted, so a trap elsewhere isn't ruled out.", "The values leave out spin–orbit coupling.", "The remaining notes are on the crystal's structure and ground state.", "Without spin–orbit coupling, a narrow gap in r²SCAN+rVV10 of a compound of Sb, Te, Hg or Tl can be too wide as well as too narrow.", "With spin–orbit coupling a gap in r²SCAN+rVV10 is usually too narrow, so it needn't be nearer the real one than the gap without."], "caution": "Some of these results are doubtful; see the notes after them.", "structure": {"cell": {"a": 12.931}, "sites": [["Cd", "16e", 0.1254, 0.1254, 0.1254], ["Cd", "16e", 0.6201, 0.6201, 0.6201], ["Te", "4a", 0, 0, 0], ["Te", "24g", 0.5011, 0.25, 0.25], ["Se", "4b", 0.5, 0.5, 0.5]], "relaxed_in": "r²SCAN+rVV10", "starting_structure": "an ordered model of a disordered alloy, made by putting other elements into a structure from the Materials Project or the Crystallography Open Database and relaxing it with the learned potential PET-OMat"}, "values": {"trapping_energy_eV": 0.0}, "ground_state": {"method": "r²SCAN+rVV10", "program": "our DFT code", "energy_above_hull_meV_per_atom": 7, "magnetic_order": "none"}, "notes_on_the_results": {"notes": ["The supercell has 64 atoms, and its images lie 12.9 Å apart. In that cell, at one mean-value k-point, away from Γ, VASP relaxed five starting distortions with PBEsol, in which none bound the hole, and then the likeliest of them with r²SCAN+rVV10. In r²SCAN+rVV10, at that k-point, the undistorted cell's highest filled orbital is 78% on Te and 17% on Cd, counting only what lies within spheres about the atoms.", "No self-trapped hole was found. From the likeliest starting structure it spread too far to count as localised in both functionals, even when the forces that it exerts on the atoms were artificially increased. So the trapping energy is given as 0. A large polaron, wider than the cell, isn't ruled out.", "A starting distortion around a single atom was calculated for Te and Se, and for no other element. The valence-band top is mixed with Cd's 4d levels, which r²SCAN+rVV10 puts too high. That favours a free hole, so a hole that would trap itself may have been missed.", "The remaining notes are on the crystal's structure and ground state.", "The ground state's band edges weren't searched for again with spin–orbit coupling, so its gap with that may be too wide."]}, "run_times": {"this_property": ["Our DFT code, r²SCAN single point, 2 runs (16 atoms): 13 s (16 k-points) and 24 s (4×4×4 k-mesh) on 4 vCPUs (AMD EPYC).", "Our DFT code, r²SCAN single point with band energies, 2 runs (16 atoms, 16 k-points): 15 s (bands at 2 k-points) and 37 s (bands at 22 k-points) on 4 vCPUs (AMD EPYC).", "Our DFT code, r²SCAN DFPT Γ-point phonons, permittivity and Born charges with their ground state (16 atoms, 4×4×4 k-mesh, 6×6×6 k-mesh for the density and further k-points of its own for the field's response): 3.1 min on 16 vCPUs (AMD EPYC)."]}}